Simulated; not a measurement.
{"formula": "FeSn3(PO4)6", "space_group": "R3", "property": "electric field gradients and quadrupole couplings", "method": {"name": "r²SCAN+U (U = 2.5 eV on Fe)", "program": "dft", "known_error": "In our tests on 74 crystals, none a known magnet or with a U, 83 quadrupole couplings lay typically 10% from the measured ones, but small ones can be far off, and in four salts with nearly degenerate d orbitals Fe's Mössbauer splittings were mostly 1.6 to 3 times too large."}, "notes": ["The gradients are for atoms at rest. Vzz is the tensor's principal value of largest size. A coupling is the size of eQVzz/h, for the isotope's tabulated quadrupole moment Q (Stone, IAEA, INDC(NDS)-0833, 2021). A site's number counts its element's sites in the structure's order.", "Spin–orbit coupling is left out, which can move the gradients at and beside Sn. In our tests it moved some heavy elements' by next to nothing, and Bi's in Bi₂Se₃ by over half.", "The gradients are those of the magnetic state, whose order, uneven filling of the orbitals or slight distortion can give a site a gradient or an asymmetry that the structure's symmetry forbids. Where it makes a site's atoms differ, the largest is given. An NQR line leaves out the hyperfine field of that order, which would split it.", "The remaining notes are on the crystal's structure and ground state.", "In our tests on oxides, the gap in r²SCAN with a U missed measured ones by 0.5 eV on average, and was about as often too wide as too narrow.", "r²SCAN+U can choose the wrong magnetic order, or give one to a crystal that really has none."], "caution": "The crystal's structure or ground state is in some doubt; see the notes after the results.", "values": {"sites": {"Fe": {"Vzz_1e21_V_per_m2": 1.37, "asymmetry": 0.0}, "Sn1": {"Vzz_1e21_V_per_m2": 0.6, "asymmetry": 0.0}, "Sn2": {"Vzz_1e21_V_per_m2": -0.39, "asymmetry": 0.0}, "Sn3": {"Vzz_1e21_V_per_m2": 0.08, "asymmetry": 0.0}, "P1": {"Vzz_1e21_V_per_m2": 1.28, "asymmetry": 0.74}, "P2": {"Vzz_1e21_V_per_m2": 0.82, "asymmetry": 0.77}, "O1": {"Vzz_1e21_V_per_m2": 11.2, "asymmetry": 0.17, "Vzz_axis": "at 16° to its shortest bond (to P)", "isotope": "17O", "quadrupole_coupling_size_MHz": 6.92, "highest_NQR_line_MHz": 2.06}, "O2": {"Vzz_1e21_V_per_m2": -10.1, "asymmetry": 0.23, "Vzz_axis": "at 83° to its shortest bond (to P)", "isotope": "17O", "quadrupole_coupling_size_MHz": 6.26, "highest_NQR_line_MHz": 1.86}, "O3": {"Vzz_1e21_V_per_m2": 9.71, "asymmetry": 0.55, "Vzz_axis": "at 15° to its shortest bond (to P)", "isotope": "17O", "quadrupole_coupling_size_MHz": 6.01, "highest_NQR_line_MHz": 1.71}, "O4": {"Vzz_1e21_V_per_m2": 11.9, "asymmetry": 0.22, "Vzz_axis": "towards a neighbouring P", "isotope": "17O", "quadrupole_coupling_size_MHz": 7.36, "highest_NQR_line_MHz": 2.19}, "O5": {"Vzz_1e21_V_per_m2": 10.2, "asymmetry": 0.5, "Vzz_axis": "at 14° to its shortest bond (to P)", "isotope": "17O", "quadrupole_coupling_size_MHz": 6.31, "highest_NQR_line_MHz": 1.81}, "O6": {"Vzz_1e21_V_per_m2": 11.5, "asymmetry": 0.33, "Vzz_axis": "towards a neighbouring P", "isotope": "17O", "quadrupole_coupling_size_MHz": 7.12, "highest_NQR_line_MHz": 2.09}, "O7": {"Vzz_1e21_V_per_m2": 11.0, "asymmetry": 0.18, "Vzz_axis": "at 16° to its shortest bond (to P)", "isotope": "17O", "quadrupole_coupling_size_MHz": 6.82, "highest_NQR_line_MHz": 2.03}, "O8": {"Vzz_1e21_V_per_m2": -9.32, "asymmetry": 0.51, "Vzz_axis": "at 83° to its shortest bond (to P)", "isotope": "17O", "quadrupole_coupling_size_MHz": 5.77, "highest_NQR_line_MHz": 1.65}}}, "structure": {"cell": {"a": 8.572, "c": 22.273}, "sites": [["Fe", "3a", 0, 0, -0.0005], ["Sn", "3a", 0, 0, 0.2149], ["Sn", "3a", 0, 0, 0.4967], ["Sn", "3a", 0, 0, 0.71], ["P", "9b", -0.0009, 0.2896, 0.1058], ["P", "9b", -0.0013, 0.7118, 0.6062], ["O", "9b", -0.0278, 0.7959, 0.2673], ["O", "9b", 0.0421, 0.2084, 0.0506], ["O", "9b", 0.0774, 0.2181, 0.7635], ["O", "9b", 0.0076, 0.8083, 0.5479], ["O", "9b", 0.1788, 0.7326, 0.3257], ["O", "9b", 0.1376, 0.4745, 0.8295], ["O", "9b", 0.1356, 0.4896, 0.1085], ["O", "9b", 0.1901, 0.7478, 0.6201]], "relaxed_in": "r²SCAN+U (U = 2.5 eV on Fe)", "starting_structure": "a calculated one from the Materials Project"}, "ground_state": {"method": "r²SCAN+U", "program": "dft", "energy_above_hull_meV_per_atom": 102, "magnetic_order": "ferromagnetic"}, "notes_on_the_results": {"notes": ["By Löwdin's projections, O1's p orbital along the axis of Vzz holds 1.52 electrons, and the two across it 1.79 each on average; O4's p orbital along the axis of Vzz holds 1.52 electrons, and the two across it 1.81 each on average; O6's p orbital along the axis of Vzz holds 1.53 electrons, and the two across it 1.80 each on average. These counts move charge from anions to cations, so they compare only between sites with like neighbours, and to about 0.03 electron. In our tests such counts followed large changes of a gradient, but not always those of about 10%.", "The remaining notes are on the crystal's structure and ground state.", "The crystal's relaxation moved far from the starting structure.", "The electrons with a U may settle in several states, and this is the lowest that a search found in this cell."]}, "run_times": {"this_property": ["r²SCAN+U single point with electric field gradients (34 atoms, 128 k-points, spin-polarised): 72 s on 16 vCPUs (AMD EPYC).", "r²SCAN+U single point (34 atoms, 128 k-points, spin-polarised): 92 s on 16 vCPUs (AMD EPYC).", "Together these used 44 vCPU-minutes."]}}